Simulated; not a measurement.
{"formula": "Y2GeP", "space_group": "Cmcm", "property": "orbital make-up of the electronic states", "method": {"name": "r²SCAN, with Löwdin's projections of the states", "program": "our DFT code", "known_error": "In our tests on 61 crystals, our DFT code and VASP agreed within 0.05 eV on a centre and 1 point on a share nine times in ten, but another choice of orbitals often changes a share by 10 to 60% of itself, and typically moves a centre by 0.1 eV, or by 0.3 for an early metal's d and 0.7 for a metal's p."}, "notes": ["Our DFT code projects the states on free atoms' orbitals, made orthogonal by Löwdin's method, and our own script averages over energy, so counts and shares are approximate.", "A shell's centre is the mean energy of the middle 80% of its filled states, over all its element's atoms, and its marks are the means around their 10% and 90% points. Its count includes its share of the bonds, so a formally empty shell has one too.", "Energies are from the Fermi level, and states are counted down to −17 eV. A shell may have gaps between its marks, so its centre is a mean and needn't be a level. Weight in a distant band can pull a mark far out, and the centre too.", "Densities of states are of both spins, and are converged to about 5%, except beside narrow peaks and in dips. Those at the Fermi level are averaged over about 0.1 eV, so beside a steep edge they take in its tail.", "The rest of the states lies in shells that aren't named, such as most elements' outer s, or in no orbital, as between the atoms. Most metals' empty p shells aren't projected on, so their neighbours' counts and shares take in part of that weight.", "The d shell of Y is wide enough to take in part of the neighbours' states, so its weight in the filled states and at the Fermi level can be too high."], "values": {"filled_shells": {"Y 4d": {"electrons_per_atom": 2.1, "centre_eV": null, "lower_mark_eV": null, "upper_mark_eV": -0.4}, "Ge 4s": {"electrons_per_atom": 1.3, "centre_eV": -8.7, "lower_mark_eV": -10.6, "upper_mark_eV": -5.7}, "Ge 4p": {"electrons_per_atom": 2.9, "centre_eV": -2.69, "lower_mark_eV": null, "upper_mark_eV": -1.1}, "P 3p": {"electrons_per_atom": 4.0, "centre_eV": -2.72, "lower_mark_eV": -3.9, "upper_mark_eV": -1.8}}, "states_at_the_fermi_level_per_eV_per_atom": 0.32, "mean_states_per_eV_per_atom_in_ranges_from_the_fermi_level": {"−1.5 to 0 eV": 0.26, "−0.3 to 0 eV": 0.33, "0 to 0.3 eV": 0.3, "0 to 1.5 eV": 0.38}, "shares_at_the_fermi_level_percent": {"Y 4d": 70, "Ge 4p": 22, "P 3p": 4, "the rest": 4}, "states_at_the_fermi_level_per_eV_per_atom_of_its_element": {"Y 4d": 0.44, "Ge 4s": 0.004, "Ge 4p": 0.28, "P 3p": 0.053}}, "structure": {"cell": {"a": 4.158, "b": 22.266, "c": 3.972}, "sites": [["Y", "4c", 0, 0.0664, 0.25], ["Y", "4c", 0, 0.3125, 0.25], ["Ge", "4c", 0, 0.4581, 0.25], ["P", "4c", 0, 0.1879, 0.25]], "relaxed_in": "r²SCAN", "starting_structure": "a calculated one from the Alexandria database"}, "ground_state": {"method": "r²SCAN", "program": "our DFT code", "energy_above_hull_meV_per_atom": 8, "magnetic_order": "none"}, "notes_on_the_results": {"notes": ["Part of Y 4d lies far down, among the s bands, which pull its lower mark down to −8.3 eV, and can pull its centre too, which comes out at −2.68 eV, so neither is given as a value.", "Part of Ge 4p lies far down, among the s bands, which pull its lower mark down to −5.6 eV, so that isn't given as a value.", "Within 1.5 eV of the Fermi level the density of states, per eV and atom and averaged over about 0.1 eV, is highest (0.68) at +1.45 eV. Within 1.5 eV of the Fermi level it is lowest (0.11) at −1.05 eV."]}, "run_times": {"this_property": ["Our DFT code, r²SCAN single point with density of states (8 atoms, 9×9×9 k-mesh, 4,352-point k-mesh for the density of states): 40 s on 16 vCPUs (AMD EPYC)."]}}